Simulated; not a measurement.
{"series": "Scattering at CoSi2(100), ending in Si, under a thin layer or a sheet", "what_changes": "the layer", "about": "These values are gathered from the members' own records, and the series may have further members that aren't given here. A pair of members is compared in the methods that have both. The methods disagree on it if two put it in opposite orders, each by more than any stated margin, and it's otherwise too close to tell if one is within that margin. Signs are counted likewise. A percentage is null where the mean size is within the margin. Agreement between methods doesn't show that they're right.", "quantities": [{"quantity": "drift_lost", "methods_and_checks": ["Plane-wave PAW DFT in the DFT code gave the probabilities with which the face reflects each Bloch state at the Fermi level of a half-infinite crystal into each other one. Boltzmann's equation then gave what that costs a current along the face, with the crystal's own band velocities and one mean free path for all states. Nothing is fitted. Structures were relaxed in r²SCAN (with rVV10 under a sheet), in cells about 1 nm wide, but for steps and ordered layers. A learned potential first relaxed any defects and roughness, and annealed or melted any cover that was laid at random, which may have ordered. All methods share those structures. Faces and their endings were chosen by their geometry, and not by their energies. drift_lost is 0 for a face that keeps every electron's velocity along it, and 1 for a diffuse one, and it passes 1 where electrons are turned back. One minus it is the specularity that gives a thick film the same resistivity under Fuchs' boundary condition on this crystal's own Fermi surface. That isn't the one that the free-electron formula would fit, nor the share that keeps its wavevector. The added resistivity times the thickness is for one such face on a film that is much thicker than the mean free path, and doesn't depend on that path. Both are means over the current's directions in the face, unless one is named. A point defect's cross-section is the rise in drift_lost over the flat bare face's, times the area for each defect. The atoms are frozen. Left out are roughness on scales beyond the cell, any conduction by surface states or by a covering layer itself, collisions while an electron lingers at the face, and a thin film's own quantised bands. This method missed its lab check. The main method differed from 14 measured rises in resistivity of thin single-crystal films, of 6 elemental metals, by a factor of 1.8 on average (all too low), with a guessed roughness or cover and the other face diffuse. In the one magnet it was over fourfold too low. It differed from 12 measured effects of covering or roughening a face by a factor of 2.0 on average, and on differences between one metal's covers did hardly better than predicting none. Nearly all of those measurements are from one laboratory. No compound has a firm check. Earlier calculations of scattering at faces missed too. For adsorbates in eight small cells, a cutoff of 570 eV, a thicker slab and a denser self-consistent mesh each moved drift_lost by at most 1.5%, four times the summed k-points by at most 3% (but one bare face's by 7%), and a deeper and finer relaxation by at most 6%. Cells 1.5 times as wide moved it by at most 3% for four rough faces and by +13% for an oxidised one, and raised four lone adsorbates' cross-sections by 0 to 23%. A smearing of 0.2 eV can itself change a face's reflections. Quantum wave packets, in tight-binding models fitted to DFT, were run on wide unrelaxed films 4 to 10 nm thick, with a lifetime of 15 fs. Their rise over the bulk's resistivity was the following multiple of this model's for the same finite film: 1.07 to 1.4 for rough Cu(111) and Cu(100), 1.4 to 1.6 for rough Rh(111), 1.6 to 2.4 for rough Mo(100), 0.8 to 0.9 for flat Cu(111), 1.2 to 1.3 for flat Rh(111), and 1.6 to 1.9 for flat Mo(100). On flat Cu(100) they gave a rise of 2 to 4%, where this model gives under 0.5%."], "members": [{"member": "flat and bare", "note": "In this cell the flat bare face is reconstructed, with its outermost atoms 0.23 Å rms off the crystal's period. It may differ in another cell or when warm.", "r²SCAN": 0.634, "PBEsol": 0.637, "LAK": 0.641}, {"member": "a thin quenched layer of Al2O3", "note": "In this cell the flat bare face is reconstructed, with its outermost atoms 0.23 Å rms off the crystal's period. It may differ in another cell or when warm.", "r²SCAN": 0.675, "PBEsol": 0.707, "LAK": 0.656}], "agreement": {"margin": 0.02, "all methods": {"on_each_member's_sign": {"agree": 2, "disagree": 0}, "on_each_pair's_order": {"agree": 0, "disagree": 0, "too_close_to_tell": 1}}, "PBEsol against r²SCAN": {"on_each_member's_sign": {"agree": 2, "disagree": 0}, "on_each_pair's_order": {"agree": 1, "disagree": 0}, "mean_difference": 0.0175, "mean_absolute_difference_as_percent_of_the_mean_size": 2.7, "mean_absolute_difference_in_changes_between_members_as_percent_of_their_mean_size": 70.7}, "LAK against r²SCAN": {"on_each_member's_sign": {"agree": 2, "disagree": 0}, "on_each_pair's_order": {"agree": 0, "disagree": 0, "too_close_to_tell": 1}, "mean_difference": -0.006, "mean_absolute_difference_as_percent_of_the_mean_size": 2.0, "mean_absolute_difference_in_changes_between_members_as_percent_of_their_mean_size": 63.4}}}]}